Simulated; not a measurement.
{"formula": "CeAgGe", "space_group": "P6_3mc", "property": "magnetic ground state among collinear orders", "method": {"name": "r²SCAN", "program": "dft", "known_error": "On compounds of Ce, Yb and the actinides in our tests, it told rightly whether a magnet has a net moment or is an antiferromagnet in 29 of 41, and gave moments to 30 of 43 that have no magnetic order."}, "notes": ["The moments are spins alone, and a site's is that within a sphere whose radius is about 0.4 of its atom's shortest bond.", "r²SCAN leaves the 4f electron of trivalent Ce at the Fermi level, which can make an insulator a metal. A partly filled 4f shell has several states in r²SCAN, and a calculation can end in one that is up to 0.1 eV per atom above the lowest.", "In our tests on intermetallic compounds and pnictides of trivalent Ce, HSE06 closed so narrow a gap in about half, and widened it in most others. So the gap in r²SCAN can be too wide as well as too narrow, and the crystal may be a metal.", "The moment on Ce is the spin alone, without the orbital moment, which opposes the spin and is usually larger."], "caution": "Some of these results are doubtful; see the notes after them.", "values": {"magnetic_order": "antiferromagnetic", "kind_of_order_is_decided_in_this_method": true, "net_moment_μB_per_formula_unit": 0.0, "site_moments_μB": {"Ce": [1.02, -1.02]}, "list_of_orders": [{"order": "the ground state's order (spins opposed in none of the Ce–Ce pairs at 3.87 Å and 2/3 at 4.55 Å)", "energy_meV_per_magnetic_atom": -2.4}, {"order": "spins opposed in none of the Ce–Ce pairs at 3.87 Å and 1/3 at 4.55 Å", "energy_meV_per_magnetic_atom": -2.0}, {"order": "parallel spins", "energy_meV_per_magnetic_atom": 0}, {"order": "spins opposed in half of the Ce–Ce pairs at 3.87 Å and none at 4.55 Å", "energy_meV_per_magnetic_atom": 0.3}, {"order": "spins opposed in all of the Ce–Ce pairs at 3.87 Å and 2/3 at 4.55 Å", "energy_meV_per_magnetic_atom": 10.1}]}, "structure": {"cell": {"a": 4.55, "c": 7.745}, "sites": [["Ce", "2a", 0, 0, 0], ["Ag", "2b", "1/3", "2/3", 0.2291], ["Ge", "2b", "1/3", "2/3", 0.7869]], "relaxed_in": "r²SCAN", "starting_structure": "a measured one from the Crystallography Open Database"}, "ground_state": {"method": "r²SCAN", "program": "dft", "energy_above_hull_meV_per_atom": 0}, "notes_on_the_results": {"notes": ["By their coarse meshes of k-points, the list's energies can be several meV off.", "Spins are parallel out to 3.87 Å, and opposed in 2/3 of the Ce–Ce pairs at 4.55 Å and in 2/3 at 5.98 Å. The spins form alternating (100) layers, 3.9 Å apart.", "This is the lowest state found from eight collinear starts. The list's distances and energies, per Ce, are from rougher runs with fewer k-points, on the structure relaxed from parallel spins. With the full k-points, and relaxed only where that promised a gain, this state lies 2.5 meV per Ce below parallel spins. Relaxing this order promised next to no gain, so its structure is the one to which the parallel start relaxed. The list leaves out further states, from +5.0 up."]}}